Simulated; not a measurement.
{"formula": "TiAuIn", "space_group": "F-43m", "property": "phonon spectrum", "method": {"name": "harmonic phonons by finite displacements in r²SCAN", "program": "The DFT code for the forces and phonopy 4.13 for the interpolation, with our own scripts for the force constants and sums", "known_error": "In our tests of r²SCAN on insulators without moments, the highest optical frequency at Γ, without any longitudinal shift, was typically 1.3% from the measured one (91 crystals) and the entropy at 298 K 1.2% (62), with nine in ten within about 6 and 4%, but one soft polar mode was 30% too low."}, "notes": ["The force constants are from frozen waves at 8 distinct wavevectors, on a superlattice that is at least 17 Å across.", "The LO–TO splitting is from Born charges and ε∞ found by perturbation theory with r²SCAN.", "The optical frequencies at Γ are without the shift of the longitudinal modes.", "The sums over the modes are given whether or not the crystal survives to each temperature, and leave out anharmonicity and thermal expansion.", "An instability between the calculated wavevectors could be missed, as could a weak one to a uniform strain.", "The Debye temperature is that of a Debye spectrum with the same mean frequency, and can lie far from the usual one, which rests on the sound waves.", "The dispersion's lines are in the reciprocal axes of the conventional cell, and run from Γ up to the wave that doubles the primitive cell. A point with * is interpolated, which is least sure for the lowest branches, and can make a real mode imaginary. At ζ = 0 the longitudinal modes have their shift for that direction.", "The values leave out spin–orbit coupling.", "The remaining notes are on the crystal's structure and ground state.", "In an intermetallic compound, boride, carbide or silicide of a transition metal, the gap in r²SCAN can be too wide as well as too narrow."], "caution": "The crystal's structure or ground state is in some doubt; see the notes after the results.", "values": {"has_imaginary_modes": false, "highest_frequency_cm-1": 237, "optical_frequencies_at_gamma_cm-1": [165, 165, 165, 198, 198, 198], "highest_longitudinal_frequency_at_gamma_cm-1": 213, "frequencies_at_zone_boundary_cm-1": {"L": [66, 66, 109, 160, 162, 162, 205, 205, 237], "X": [76, 76, 121, 130, 152, 152, 229, 229, 229]}, "dispersion_cm-1": {"(ζ, 0, 0)": {"ζ = 0": [0, 0, 0, 165, 165, 167, 198, 198, 213], "ζ = 1/4*": [31, 31, 53, 163, 163, 163, 205, 205, 212], "ζ = 1/2": [56, 56, 95, 149, 158, 158, 214, 216, 216], "ζ = 3/4*": [71, 71, 119, 132, 154, 154, 224, 226, 226], "ζ = 1": [76, 76, 121, 130, 152, 152, 229, 229, 229]}, "(ζ, ζ, 0)": {"ζ = 0": [0, 0, 0, 165, 165, 167, 198, 198, 213], "ζ = 1/4*": [35, 42, 75, 157, 165, 165, 196, 209, 221], "ζ = 1/2": [63, 71, 108, 141, 161, 169, 203, 220, 233], "ζ = 3/4*": [75, 81, 118, 126, 154, 165, 221, 224, 236], "ζ = 1": [76, 76, 121, 130, 152, 152, 229, 229, 229]}, "(ζ, ζ, ζ)": {"ζ = 0": [0, 0, 0, 165, 165, 167, 198, 198, 213], "ζ = 1/8*": [24, 24, 50, 164, 165, 165, 199, 199, 218], "ζ = 1/4": [45, 45, 87, 159, 164, 164, 201, 201, 228], "ζ = 3/8*": [60, 60, 105, 159, 162, 162, 204, 204, 235], "ζ = 1/2": [66, 66, 109, 160, 162, 162, 205, 205, 237]}}, "density_of_states": {"bin_width_cm-1": 20, "percent_of_modes": [0, 1, 4, 17, 2, 8, 6, 14, 14, 1, 15, 17]}, "mean_frequency_cm-1": 151, "mean_frequency_by_element_cm-1": {"Ti": 206, "Au": 112, "In": 136}, "debye_temperature_of_the_mean_frequency_K": 290, "widest_gap_cm-1": 23, "branch_groups": [{"branches": 6, "range_cm-1": [0, 173], "kinetic_energy_percent": {"Au": 46, "In": 46}}, {"branches": 3, "range_cm-1": [196, 237], "kinetic_energy_percent": {"Ti": 84}}], "zero_point_energy_meV_per_atom": 28.1, "vibrational_free_energy_meV_per_atom": {"50 K": 27, "100 K": 23, "200 K": 2, "298 K": -30, "600 K": -172, "1000 K": -419}, "vibrational_entropy_J_per_K_mol_atoms": {"50 K": 4.2, "100 K": 12.8, "200 K": 26.7, "298 K": 35.9, "600 K": 52.9, "1000 K": 65.5}, "isochoric_heat_capacity_J_per_K_mol_atoms": {"50 K": 8.1, "100 K": 16.8, "200 K": 22.4, "298 K": 23.7, "600 K": 24.6, "1000 K": 24.8}, "isochoric_specific_heat_at_298_K_J_per_g_K": 0.198, "mean_on_site_force_constant_N_per_m": {"Ti": 124, "Au": 172, "In": 140}, "rms_displacement_along_one_axis_at_298_K_Å": {"Ti": 0.076, "Au": 0.076, "In": 0.081}, "rms_displacement_along_one_axis_at_0_K_Å": {"Ti": 0.043, "Au": 0.031, "In": 0.036}}, "structure": {"cell": {"a": 6.29}, "sites": [["Ti", "4a", 0, 0, 0], ["Au", "4c", 0.25, 0.25, 0.25], ["In", "4b", 0.5, 0.5, 0.5]], "relaxed_in": "r²SCAN", "starting_structure": "a calculated one from the Alexandria database"}, "ground_state": {"method": "r²SCAN", "program": "dft", "energy_above_hull_meV_per_atom": 4, "magnetic_order": "none"}, "notes_on_the_results": {"notes": ["The zone's boundary is listed only where a wave doubles the cell. The softest mode there has 66% of its kinetic energy on Au and 31% on In, and moves the atoms mostly across the wavevector. Au moves furthest.", "The remaining notes are on the crystal's structure and ground state.", "Learned potentials relaxed some other structures of this formula and put them higher, and DFT didn't calculate them, so one may still be lower."]}, "run_times": {"this_property": ["r²SCAN single point, 3 runs (3 atoms, 1,024 k-points): 8 to 28 s each on 4 vCPUs (AMD EPYC), summing to 63 s.", "r²SCAN single point, 21 runs: from 11 s (6 atoms, 512 k-points) to 35 s (12 atoms, 256 k-points) on 16 vCPUs (AMD EPYC), summing to 9.1 min.", "r²SCAN DFPT permittivity and Born charges with their ground state (3 atoms, 7×7×7 k-mesh, further k-points of its own for the field's response): 10 s on 4 vCPUs (AMD EPYC).", "phonopy, phonon spectrum and thermal properties from given force constants (3 atoms): 2 s on 4 vCPUs (AMD EPYC).", "phonopy, phonon density of states from given force constants (3 atoms): 2 s on 4 vCPUs (AMD EPYC).", "phonopy, phonon dispersion from given force constants (3 atoms): 1 s on 4 vCPUs (AMD EPYC).", "Together these used 2.5 vCPU-hours."]}}